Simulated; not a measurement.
{"film": "amorphous In–Ga–Zn oxide (In:Ga:Zn = 1:3:2)", "defect": "an oxygen vacancy", "method": "Plane-wave PAW DFT in VASP 6.6.1, with the potentials In_d, Ga_d_GW, Zn, O and H, at 450 eV, in a periodic amorphous cell of about 72 metal atoms, made self-consistent at the one k-point (¼, ¼, ¼). Each run begins with a rough one in PBEsol, which in a charged cell gives a BRMIX warning, as it starts from neutral atoms. Every run is a single point at a structure that r²SCAN relaxed in our DFT code, in a cell that a learned potential had quenched. A defect's structure is a minimum from a search about one site. It needn't be the lowest there, nor its charge the stable one. The cell has one defect for about 100 O, and a uniform background cancels any charge. Its O are matched to the perfect film's by the least movement, which also names any vacant site, and a distance from the defect is from the nearest of that site and its H. r²SCAN and LAK are meta-GGAs, and HSE06 is a screened hybrid. A hyperfine coupling, as ESR or ENDOR sees it, is between the cell's one unpaired electron and a nucleus, with the atoms at rest, scalar relativity and no spin–orbit coupling. It has an isotropic (Fermi contact) part and a dipolar one, and its principal values include both. The core's polarisation is included for O, and left out for the metals. The nuclear g-factors are 5.586 for ¹H, −0.758 for ¹⁷O, 1.231 for ¹¹⁵In, 1.344 for ⁶⁹Ga and 0.350 for ⁶⁷Zn, from PySCF's table. An atom's spin is that within its own sphere, so the atoms' spins add up to less than one, and H's small sphere holds only about 37% of a neutral H atom's. The spread is the share of the atoms over which the spin lies, by the participation ratio of their spins' sizes. The pattern's standard deviation is that in field of all the ESR lines together, resolved splittings included, from the couplings of all the cell's In, Ga and H, taken as those isotopes, over all directions, at a g of 2 and in a much greater field. It isn't one line's width, and where one nucleus gives most of it, ESR may see separate lines. In, Ga and Zn count as bonded to O within 2.65, 2.35 and 2.5 Å, and to H within 2.45, 2.2 and 2.25, and H to O within 1.3.", "film's_making": "The film is modelled by 8 cubic, periodic and stoichiometric cells of 168 atoms, with no surface and no hydrogen of their own. A learned potential cooled each from a melt, at 10 K/ps from 1,900 to 700 K, at no pressure. r²SCAN relaxed the cells to zero pressure, though a cube keeps a shear stress of about 1 GPa, and aged them: it put a vacancy (neutral, and +2) or a proton at each O, or a hydride beside each metal atom, relaxed, undid that and relaxed again, and kept any form that was over 0.04 eV lower with no O–O or metal–metal bond. A wider search can still find lower ones. A sputtered or ALD film isn't made so, and its structure may differ.", "known_errors": "Such a form is almost never the stable one, and many sites have none. Of about 2,100, 99% lay over the mean of the two neighbouring charges in HSE06, and a neutral H atom by 1.7 to 3.2 eV. In eight small radicals in r²SCAN, each element's largest principal values were on average within 3% of those of PySCF with all electrons. In another, whose spin lies in a p orbital of O, r²SCAN's isotropic part there was 50% too large, and HSE06's 4%. At a Zn with spin in its d shell, the core's term that is left out can exceed the isotropic coupling. In six defects' cells in r²SCAN, four k-points moved the largest isotropic coupling by at most 3%, though in three the gap closed, so a larger cell, which wasn't tried, might not hold the electron so. LAK's and HSE06's values are at r²SCAN's structure, and would differ at their own. No second code has repeated a film.", "lab_check": "Against the largest principal values at ten nuclei, of interstitial Zn in ZnSe, H in CaF₂, muonium in MgO and the radicals ZnH, GaO and InO, HSE06's median miss was 5%, with eight within 30%, which passes our bars of 15% and three quarters. r²SCAN's was 5%, and LAK's 6%. But the only Ga and In among them, in GaO and InO, were 46 and 68% too small in HSE06, 30 and 44% in r²SCAN, and 10 and 12% in LAK. We found no measured coupling of a vacancy, or in a film.", "series": "Hyperfine couplings: oxygen vacancies in amorphous In–Ga–Zn oxide (In:Ga:Zn = 1:3:2)", "cell": {"name": "cell 6, site 122, from a later search", "atoms_with_no_defect": "In12 Ga36 Zn24 O96", "side_Å": 12.77, "film's_density_g/cm³": 5.48}, "charge": "+1", "metals_about_the_vacant_site_in_the_perfect_film": "Ga2Zn2", "atoms_within_4_Å_of_the_defect_or_described_below,_by_their_numbers_in_this_cell,_xyz_in_Å": "the vacant site: 0.00 0.00 0.00; Zn 50: -0.92 -0.02 1.11; Ga 34: 1.50 0.86 0.36; O 84: -0.10 -1.08 -1.83; O 135: 0.30 -1.71 1.38; O 160: -2.18 -0.35 -0.28; Zn 60: -1.18 0.66 -1.81; Ga 21: 0.01 -2.28 -0.46; O 115: 2.73 -0.55 0.47; O 81: -1.14 1.61 2.09; O 108: 1.76 2.15 -0.97; O 94: -2.01 2.41 -1.03; O 112: 1.86 2.17 1.68; O 83: -1.99 -1.09 2.50; Ga 13: -1.72 2.79 0.82; O 142: 0.12 1.24 -3.27; O 120: -1.41 -3.34 -0.07; Zn 69: -2.67 -2.23 1.03; Zn 54: 0.38 1.72 3.20; O 137: 1.60 -3.25 -0.56; Ga 24: 0.68 -1.31 -3.45; Ga 44: -0.40 -1.69 3.34; In 5: 2.30 -2.66 1.42; Zn 66: -3.39 -0.87 -1.68; Ga 42: 1.26 2.56 -2.69; O 88: 0.51 -0.16 3.89; Ga 23: 4.43 0.15 0.39; In 9: 4.51 2.75 -2.14", "electrons": "one more than O²⁻, OH⁻, H⁻ and H₂ need", "spin's_spread": {"r²SCAN": 0.039, "LAK": 0.039, "HSE06": 0.035}, "atom_with_the_most_spin_in_its_sphere": {"r²SCAN": "Ga 34", "LAK": "Ga 34", "HSE06": "Ga 34"}, "nuclei,_which_are_any_H_and_the_atoms_with_the_most_spin_or_contact_density": [{"nucleus": "⁶⁹Ga of atom 34", "neighbours": "O at 1.87, 1.88 and 1.89 Å; nearest metal Zn at 2.69 Å", "from_the_defect_Å": 1.77, "in_the_perfect_film": "O at 1.84, 1.85, 1.87 and 1.87 Å; nearest metal Zn at 2.91 Å", "moved_from_there_Å": 0.1, "spin_in_s,_p_and_d": {"r²SCAN": "0.116 0.110 0.007", "LAK": "0.122 0.114 0.006", "HSE06": "0.123 0.117 0.009"}, "isotropic_coupling_MHz": {"r²SCAN": 2249, "LAK": 2381, "HSE06": 2352}, "principal_values_MHz": {"r²SCAN": [2177, 2182, 2389], "LAK": [2302, 2306, 2534], "HSE06": [2275, 2280, 2502]}}, {"nucleus": "⁶⁷Zn of atom 50", "neighbours": "O at 1.90, 1.91, 2.05 and 2.11 Å; nearest metal Ga at 2.69 Å", "from_the_defect_Å": 1.44, "in_the_perfect_film": "O at 1.89, 1.90, 1.95 and 1.98 Å; nearest metal Ga at 2.78 Å", "moved_from_there_Å": 0.72, "spin_in_s,_p_and_d": {"r²SCAN": "0.012 0.023 0.031", "LAK": "0.012 0.024 0.028", "HSE06": "0.015 0.026 0.026"}, "isotropic_coupling_MHz": {"r²SCAN": 51.6, "LAK": 47.4, "HSE06": 60.4}, "principal_values_MHz": {"r²SCAN": [41.4, 46.0, 67.5], "LAK": [37.0, 41.2, 64.0], "HSE06": [50.4, 54.3, 76.5]}}, {"nucleus": "¹⁷O of atom 81", "neighbours_(and_how_many_O_each_metal_has)": "Ga at 1.83 Å (4 O), Zn at 1.89 Å (4 O), Zn at 1.91 Å (4 O)", "from_the_defect_Å": 2.87, "in_the_perfect_film": "Ga at 1.85 Å (4 O), Zn at 1.90 Å (4 O), Zn at 1.91 Å (4 O)", "moved_from_there_Å": 0.24, "spin_in_s,_p_and_d": {"r²SCAN": "0.004 0.062 0.000", "LAK": "0.004 0.061 0.000", "HSE06": "0.005 0.059 0.000"}, "isotropic_coupling_MHz": {"r²SCAN": -38.1, "LAK": -39.9, "HSE06": -36.3}, "principal_values_MHz": {"r²SCAN": [-25.7, -25.8, -62.8], "LAK": [-28.4, -28.6, -62.6], "HSE06": [-24.2, -24.3, -60.4]}}, {"nucleus": "¹⁷O of atom 108", "neighbours_(and_how_many_O_each_metal_has)": "Ga at 1.84 Å (4 O), Ga at 1.87 Å (3 O), Zn at 2.00 Å (4 O)", "from_the_defect_Å": 2.95, "in_the_perfect_film": "Ga at 1.84 Å (4 O), Ga at 1.87 Å (4 O), Zn at 1.98 Å (4 O)", "moved_from_there_Å": 0.08, "spin_in_s,_p_and_d": {"r²SCAN": "0.005 0.051 0.000", "LAK": "0.005 0.055 0.000", "HSE06": "0.006 0.050 0.000"}, "isotropic_coupling_MHz": {"r²SCAN": -47.0, "LAK": -48.2, "HSE06": -46.3}, "principal_values_MHz": {"r²SCAN": [-36.5, -36.8, -67.7], "LAK": [-37.7, -37.8, -69.2], "HSE06": [-35.7, -36.1, -67.2]}}, {"nucleus": "⁶⁹Ga of atom 23", "neighbours": "O at 1.82, 1.84, 1.84 and 1.86 Å; nearest metal Zn at 2.99 Å", "from_the_defect_Å": 4.45, "in_the_perfect_film": "O at 1.82, 1.83, 1.83 and 1.86 Å; nearest metal Zn at 2.95 Å", "moved_from_there_Å": 0.07, "spin_in_s,_p_and_d": {"r²SCAN": "0.003 0.002 0.001", "LAK": "0.003 0.003 0.001", "HSE06": "0.002 0.003 0.001"}, "isotropic_coupling_MHz": {"r²SCAN": 54.3, "LAK": 47.7, "HSE06": 45.4}, "principal_values_MHz": {"r²SCAN": [52.0, 52.3, 58.5], "LAK": [45.4, 45.6, 52.3], "HSE06": [43.1, 43.5, 49.6]}}, {"nucleus": "¹¹⁵In of atom 9", "neighbours": "O at 2.05, 2.12, 2.13, 2.17 and 2.29 Å; nearest metal Ga at 3.06 Å", "from_the_defect_Å": 5.7, "in_the_perfect_film": "O at 2.06, 2.11, 2.12, 2.15 and 2.29 Å; nearest metal Ga at 3.03 Å", "moved_from_there_Å": 0.07, "spin_in_s,_p_and_d": {"r²SCAN": "0.001 0.000 0.000", "LAK": "0.001 0.000 0.000", "HSE06": "0.001 0.000 0.000"}, "isotropic_coupling_MHz": {"r²SCAN": 41.2, "LAK": 29.0, "HSE06": 23.9}, "principal_values_MHz": {"r²SCAN": [40.9, 41.1, 41.5], "LAK": [28.8, 29.0, 29.4], "HSE06": [23.6, 23.8, 24.3]}}], "ESR_pattern's_standard_deviation_mT": {"whole": {"r²SCAN": 90.2, "LAK": 95.3, "HSE06": 94.2}, "without_the_nucleus_that_adds_most": {"r²SCAN": 6.9, "LAK": 4.8, "HSE06": 4.6}}, "run_times": ["r²SCAN single point with spin, and hyperfine couplings, in VASP (167 atoms): 2,426 s on 16 vCPUs (AMD EPYC).", "LAK single point with spin, and hyperfine couplings, in VASP (167 atoms): 1,853 s on 16 vCPUs (Intel Xeon).", "HSE06 single point with spin, and hyperfine couplings, in VASP (167 atoms): 4,589 s on 32 vCPUs (AMD EPYC)."]}